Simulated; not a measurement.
{"material": "amorphous Ge₃₆As₃₀Te₃₄", "family": "selector and phase-change alloys", "design": {"base": "Ge", "second": "As", "second_percent": 30, "third": "Te", "third_percent": 34, "fourth": null, "fourth_percent": 0}, "nominal_atomic_percent": {"As": 30.0, "Ge": 36.0, "Te": 34.0}, "method": "One cell of this glass, which learned potentials quenched from the melt and DFT then relaxed. One cell's values scatter about the glass's. The melts were cooled under a load, which was chosen to bring six trial glasses near their measured densities. So fast a quench leaves more disorder than a real glass has, and the composition may really crystallise or unmix. VASP then calculated the cells in r²SCAN+rVV10 at one k-point, without spin. A cell counts as relaxed if no force is over 0.15 eV/Å. A learned potential proposes how the ions follow a strain or a field, and directions in which it slides are pinned. That can leave one cell's modulus a fifth too high. The moduli are Voigt's averages, an upper bound. Neighbours are counted within 0.4 Å of the sum of their covalent radii but not across four-membered rings, and their means are over the atoms. The mean bond length averages each kind of bond's median. The formation energy is from the elements' crystals and molecules, whose runs had their own cutoff and k-meshes, with no correction. The electrons' responses are plain r²SCAN's. The spectrum is of independent electrons on a finer mesh, with the empty bands raised by HSE06's shift. Tauc's line is fitted where α is 100,000 to 400,000 per cm. The index is at 1550 nm, from that spectrum alone. The index leaves out the defects' absorption, below the Tauc gap or under 0.25 eV in r²SCAN. A nearly gapless cell's index can be a fifth from the others'.", "check_against_measurements": {"summary": "Against measurements on chalcogenide films and glasses, this method's mean error, and its root-mean-square error in a change, were: density 3% low and 4% (32 cases, and 1 with no value); Young's modulus 14% low and 20% (32 cases); index 7% high and 11% (18 cases); dielectric constant κ 4% high and 24% (8 cases, and 2 with no value); Tauc gap 22% low and 29% (27 cases). Over amorphous materials of all sorts, they were 1% high and 2% for 50 bond lengths, and 1% high and 13% for 53 coordination numbers. Between like materials the Tauc gap did no better than predicting no change. There were too few cases to judge dielectric constant κ. No formation energy or thermal conductivity was compared.", "properties": {"density": {"bar": "met", "least_change_taken_as_resolved": "10%"}, "Young's modulus": {"bar": "missed, with an error in a change of 20%, against a bar of 13% and 44% for predicting no change", "least_change_taken_as_resolved": "22%"}, "refractive index": {"bar": "missed, with an error in a change of 11%, against a bar of 3.5% and 22% for predicting no change", "least_change_taken_as_resolved": "13%"}, "mean bond length": {"bar": "missed, with an error in a change of 2.7% among films, against a bar of 2% and 22% for predicting no change", "least_change_taken_as_resolved": "4%"}, "mean coordination number": {"bar": "missed, with an error in a change of 13% (15% among films), against a bar of 10% and 69% for predicting no change", "least_change_taken_as_resolved": "17%"}}, "failed": {"Tauc gap, between like materials": "an error in a change of 29%, against a bar of 9% and 24% for predicting no change"}}, "atoms_in_the_cell": {"As": 30, "Ge": 36, "Te": 34}, "density_g_per_cm3": 5.339, "youngs_modulus_gpa": 32.341, "mean_coordination": 3.06, "mean_bond_length_angstrom": 2.593, "formation_energy_ev_per_atom": 0.076, "refractive_index": 4.872, "tauc_gap_ev": 0.282, "bulk_modulus_gpa": 25.381, "shear_modulus_gpa": 12.558, "hse06_gap_between_levels_at_gamma_ev": 0.571, "failures": ["It gave no response to a field. Its gap in r²SCAN is under 0.25 eV, which is too narrow for a finite field."], "structure_from_the_learned_potential": {"cubic_cell_side_angstrom": 14.195, "positions_angstrom": {"As": [[1.065, 3.308, 5.966], [11.519, 13.232, 1.06], [3.136, 12.842, 1.817], [9.608, 6.776, 2.823], [2.77, 14.007, 3.975], [0.576, 1.352, 11.386], [10.832, 10.092, 11.435], [9.865, 5.29, 8.969], [8.388, 6.458, 4.962], [11.369, 5.112, 7.044], [9.689, 0.845, 3.748], [11.779, 13.807, 11.756], [0.621, 3.982, 8.315], [6.688, 9.04, 11.645], [0.335, 1.217, 13.843], [0.88, 11.81, 1.483], [13.716, 13.013, 13.963], [13.704, 5.022, 4.969], [6.949, 10.93, 13.195], [0.234, 12.636, 3.714], [7.005, 7.314, 1.465], [1.541, 6.378, 2.156], [5.068, 7.245, 2.983], [4.105, 9.565, 2.729], [8.68, 7.512, 8.729], [10.35, 3.104, 4.547], [11.517, 1.254, 2.076], [9.945, 13.657, 13.407], [8.133, 3.961, 5.242], [3.772, 5.465, 1.788]], "Ge": [[7.543, 9.094, 4.905], [3.564, 6.197, 13.648], [5.524, 2.58, 5.93], [10.886, 1.656, 10.722], [12.689, 9.577, 9.161], [3.39, 12.325, 5.654], [10.786, 12.259, 10.192], [7.409, 9.719, 1.141], [1.536, 6.384, 4.607], [0.187, 8.249, 7.752], [8.995, 8.368, 10.992], [10.582, 7.138, 5.961], [6.899, 0.959, 10.478], [3.71, 9.871, 5.159], [2.707, 2.897, 11.49], [10.444, 8.916, 7.664], [5.654, 0.285, 12.771], [10.089, 12.062, 2.797], [12.884, 10.514, 13.007], [4.894, 13.422, 7.295], [2.848, 5.213, 8.451], [4.885, 2.676, 9.828], [8.172, 4.013, 7.719], [7.052, 10.294, 8.603], [6.991, 7.106, 13.174], [13.42, 5.97, 8.081], [8.115, 1.639, 8.371], [2.565, 0.263, 0.038], [1.426, 8.931, 1.235], [7.543, 1.453, 2.461], [10.085, 4.407, 2.44], [0.03, 14.017, 8.187], [13.582, 0.741, 3.42], [0.909, 7.933, 11.566], [9.401, 11.238, 13.149], [14.078, 4.519, 2.547]], "Te": [[1.465, 5.048, 12.608], [2.426, 7.871, 9.031], [1.134, 8.923, 5.268], [13.404, 8.126, 14.116], [5.894, 4.92, 8.561], [4.913, 11.824, 9.285], [4.976, 1.638, 3.446], [12.678, 6.894, 10.422], [9.495, 6.5, 12.768], [3.318, 8.78, 13.411], [12.885, 3.24, 11.305], [11.992, 7.532, 3.807], [1.33, 2.358, 2.644], [8.623, 2.593, 11.671], [3.46, 12.972, 12.286], [7.169, 0.239, 6.304], [13.305, 1.381, 5.962], [5.464, 5.303, 12.147], [6.868, 13.647, 0.855], [12.156, 12.166, 7.98], [1.361, 11.895, 7.228], [5.505, 8.634, 6.633], [3.514, 1.434, 7.816], [12.104, 11.519, 4.414], [4.14, 2.337, 13.8], [3.576, 5.313, 5.798], [6.39, 11.027, 3.225], [0.439, 10.694, 11.02], [8.9, 10.861, 6.502], [10.063, 9.82, 1.201], [8.221, 12.548, 10.158], [10.669, 1.318, 8.155], [7.972, 3.657, 1.107], [12.163, 4.571, 0.807]]}}, "structure_relaxed_by_dft": {"cubic_cell_side_angstrom": 14.197, "positions_angstrom": {"As": [[1.005, 3.294, 5.825], [11.421, 13.023, 1.221], [3.178, 12.917, 2.176], [9.371, 7.026, 2.855], [2.334, 14.016, 4.238], [0.62, 0.972, 11.475], [10.79, 9.94, 11.329], [9.881, 5.289, 8.928], [8.335, 6.518, 5.043], [11.444, 5.099, 7.013], [9.68, 1.077, 3.62], [11.898, 13.535, 11.743], [0.639, 3.932, 8.239], [6.606, 9.215, 11.226], [0.315, 0.799, 13.928], [1.023, 11.657, 1.952], [13.801, 12.644, 0.204], [13.696, 5.131, 4.912], [6.938, 10.878, 13.027], [0.125, 12.837, 3.99], [7.016, 7.195, 1.403], [1.694, 6.347, 2.185], [5.11, 7.183, 2.981], [4.143, 9.47, 2.528], [8.722, 7.472, 8.547], [10.369, 3.327, 4.33], [11.468, 1.208, 1.852], [10.029, 13.532, 13.385], [8.142, 3.989, 5.139], [3.868, 5.323, 1.826]], "Ge": [[7.529, 9.21, 4.981], [3.612, 5.906, 13.598], [5.601, 2.581, 5.798], [10.957, 1.427, 10.756], [12.816, 9.479, 9.387], [3.282, 12.313, 5.719], [10.77, 12.109, 10.145], [7.342, 9.611, 0.998], [1.639, 6.357, 4.678], [0.332, 8.23, 7.85], [8.906, 8.373, 10.815], [10.663, 7.133, 5.87], [6.634, 1.594, 10.559], [3.601, 9.944, 4.948], [2.566, 2.738, 11.521], [10.622, 8.819, 7.667], [5.592, 0.034, 12.58], [9.58, 11.97, 2.708], [12.994, 10.655, 12.912], [4.885, 13.515, 7.244], [2.8, 5.07, 8.411], [4.593, 3.479, 9.503], [8.224, 3.988, 7.623], [7.131, 10.797, 9.151], [6.74, 7.168, 12.993], [13.471, 5.974, 8.078], [8.008, 1.651, 8.422], [2.618, 0.094, 0.221], [1.809, 8.822, 1.239], [7.538, 1.567, 2.26], [9.968, 4.684, 2.285], [0.17, 14.054, 8.285], [13.495, 0.877, 3.332], [0.974, 7.754, 11.706], [9.408, 11.148, 13.038], [14.032, 4.631, 2.492]], "Te": [[1.352, 4.797, 12.89], [2.541, 7.646, 9.195], [1.07, 8.909, 5.255], [13.57, 8.468, 0.165], [6.131, 5.387, 8.17], [4.898, 12.205, 9.466], [5.101, 1.668, 3.305], [12.736, 6.744, 10.49], [9.332, 6.632, 12.726], [3.496, 8.54, 13.323], [13.044, 2.925, 11.236], [12.037, 7.661, 3.731], [1.318, 2.479, 2.565], [8.786, 2.554, 11.802], [3.389, 12.562, 12.643], [7.214, 0.209, 6.307], [13.303, 1.432, 5.948], [5.481, 4.99, 12.025], [7.037, 13.728, 0.663], [12.408, 12.123, 8.094], [1.466, 11.825, 7.521], [5.417, 9.154, 6.643], [3.493, 1.54, 7.507], [11.123, 11.609, 4.759], [4.143, 2.123, 13.705], [3.841, 5.475, 5.928], [6.524, 11.062, 3.116], [0.727, 10.498, 11.099], [9.042, 10.829, 6.697], [10.003, 9.777, 1.088], [8.296, 12.898, 10.337], [10.559, 1.225, 8.188], [7.836, 3.838, 1.005], [12.107, 4.701, 0.721]]}}, "run_times": ["melt and quench on a learned NEP in LAMMPS, and an anneal on PET-MAD-S 1.6, 6 runs (100 atoms): 699 to 730 s each on 4 vCPUs (Intel Xeon).", "r²SCAN+rVV10 relaxation in VASP, 6 runs (100 atoms): 370 to 1,759 s each on 16 vCPUs (AMD EPYC, Intel Xeon).", "r²SCAN response to a field in VASP, 2 runs (100 atoms): 2,325 to 2,541 s each on 16 vCPUs (Intel Xeon).", "r²SCAN+rVV10 force constants in VASP, 2 runs (100 atoms): 610 to 643 s each on 16 vCPUs (AMD EPYC).", "r²SCAN+rVV10 elastic constants in VASP, 6 runs (100 atoms): 602 to 1,612 s each on 16 vCPUs (AMD EPYC, Intel Xeon).", "HSE06 levels in VASP, 4 runs (100 atoms): 211 to 277 s each on 16 vCPUs (AMD EPYC, Intel Xeon).", "r²SCAN optical spectrum in VASP, 4 runs (100 atoms): 327 to 624 s each on 16 vCPUs (AMD EPYC, Intel Xeon).", "r²SCAN response to a field in VASP, with no result, 2 runs: 58 to 82 s each on 16 vCPUs (Intel Xeon)."]}